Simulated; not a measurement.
{"formula": "MnSbSe2I", "space_group": "C2/m", "property": "electric field gradients and quadrupole couplings", "method": {"name": "r²SCAN+rVV10", "program": "dft", "known_error": "In our tests on 74 crystals, none a known magnet or with a U, 83 quadrupole couplings lay typically 10% from the measured ones, but small ones can be far off, and in four salts with nearly degenerate d orbitals Fe's Mössbauer splittings were mostly 1.6 to 3 times too large."}, "notes": ["The gradients are for atoms at rest. Vzz is the tensor's principal value of largest size. A coupling is the size of eQVzz/h, for the isotope's tabulated quadrupole moment Q (Stone, IAEA, INDC(NDS)-0833, 2021). A site's number counts its element's sites in the structure's order.", "Spin–orbit coupling is left out, which can move the gradients at and beside Sb and I. In our tests it moved some heavy elements' by next to nothing, and Bi's in Bi₂Se₃ by over half.", "The gradients are those of the magnetic state, whose order, uneven filling of the orbitals or slight distortion can give a site a gradient or an asymmetry that the structure's symmetry forbids. Where it makes a site's atoms differ, the largest is given. An NQR line leaves out the hyperfine field of that order, which would split it.", "The remaining notes are on the crystal's structure and ground state.", "Without a U, the gap in r²SCAN+rVV10 of a compound with moments on an open d shell can be several times too narrow.", "With spin–orbit coupling a gap in r²SCAN+rVV10 is usually too narrow, so it needn't be nearer the real one than the gap without.", "r²SCAN+rVV10 can choose the wrong magnetic order, or give one to a crystal that really has none."], "caution": "The crystal's structure or ground state is in some doubt; see the notes after the results.", "values": {"sites": {"Mn1": {"Vzz_1e21_V_per_m2": -2.65, "asymmetry": 0.15, "isotope": "55Mn", "quadrupole_coupling_size_MHz": 21.2, "highest_NQR_line_MHz": 6.32}, "Mn2": {"Vzz_1e21_V_per_m2": 1.56, "asymmetry": 0.08, "isotope": "55Mn", "quadrupole_coupling_size_MHz": 12.5, "highest_NQR_line_MHz": 3.74}, "Sb": {"Vzz_1e21_V_per_m2": -18.7, "asymmetry": 0.04, "isotope": "121Sb", "quadrupole_coupling_size_MHz": 245, "highest_NQR_line_MHz": 73.5}, "Se1": {"Vzz_1e21_V_per_m2": -19.2, "asymmetry": 0.29}, "Se2": {"Vzz_1e21_V_per_m2": 21.3, "asymmetry": 0.26}, "I": {"Vzz_1e21_V_per_m2": -16.3, "asymmetry": 0.06, "Vzz_axis": "at 82° to its shortest bond (to Mn)", "isotope": "127I", "quadrupole_coupling_size_MHz": 272, "highest_NQR_line_MHz": 81.5}}}, "structure": {"cell": {"a": 13.299, "b": 4.03, "c": 10.064, "beta": 91.69}, "sites": [["Mn", "2a", 0, 0, 0], ["Mn", "2c", 0, 0, 0.5], ["Sb", "4i", 0.2938, 0, 0.1849], ["Se", "4i", 0.072, 0, 0.7581], ["Se", "4i", 0.3626, 0, 0.9445], ["I", "4i", 0.3642, 0, 0.5745]], "relaxed_in": "r²SCAN+rVV10", "starting_structure": "a measured one from the Crystallography Open Database"}, "ground_state": {"method": "r²SCAN+rVV10", "program": "dft", "energy_above_hull_meV_per_atom": 0, "magnetic_order": "antiferromagnetic"}, "notes_on_the_results": {"notes": ["By Löwdin's projections, I's p orbital along the axis of Vzz holds 1.89 electrons, and the two across it 1.80 each on average. These counts move charge from anions to cations, so they compare only between sites with like neighbours, and to about 0.03 electron. In our tests an imbalance of under 0.2 electron followed the gradient poorly.", "The remaining notes are on the crystal's structure and ground state.", "The ground state's band edges weren't searched for again with spin–orbit coupling, so its gap with that may be too wide."]}, "run_times": {"this_property": ["r²SCAN+rVV10 single point with electric field gradients (20 atoms, 96 k-points, spin-polarised): 78 s on 16 vCPUs (AMD EPYC).", "r²SCAN+rVV10 single point (20 atoms, 96 k-points, spin-polarised): 87 s on 16 vCPUs (AMD EPYC).", "Together these used 44 vCPU-minutes."]}}